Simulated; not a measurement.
{"formula": "Hf2N", "space_group": "P4_2/mnm", "property": "plasma frequency and Fermi velocity", "method": {"name": "r²SCAN", "program": "The DFT code and BoltzTraP2 26.3.1", "known_error": "In our tests on 28 metals, its plasma frequencies missed the measured ones by 13% in the median and were mostly too high, most of all in the magnets Fe and FeSn, at 1.7 and 2.6 times the measured."}, "notes": ["BoltzTraP2 interpolated the bands from 216 irreducible k-points. The sums over the Fermi surface are at 300 K, without spin–orbit coupling. The plasma frequency is Drude's, unscreened. All electrons are taken to have one mean free path λ, which isn't calculated. Correlations that make electrons heavier are left out."], "caution": "The crystal's structure or ground state is in some doubt; see the notes after the results.", "structure": {"cell": {"a": 5.325, "c": 3.25}, "sites": [["Hf", "4f", 0.2953, 0.2953, 0], ["N", "2a", 0, 0, 0]], "relaxed_in": "r²SCAN", "starting_structure": "a calculated one from the Materials Project"}, "values": {"plasma_frequency_eV": 4.2, "rms_fermi_velocity_1e5_m_per_s": 5.11, "resistivity_times_mean_free_path_1e-16_ohm_m2": 14.6, "lowest_plasma_frequency_eV": 3.26, "highest_plasma_frequency_eV": 5.64, "resistivity_times_mean_free_path_along_best_axis_1e-16_ohm_m2": 8.16, "resistivity_times_mean_free_path_along_worst_axis_1e-16_ohm_m2": 24.2}, "ground_state": {"method": "r²SCAN", "program": "dft", "energy_above_hull_meV_per_atom": 13, "magnetic_order": "none"}, "notes_on_the_results": {"notes": ["The plasma frequency is 3.26 eV in the ab plane and 5.64 along c, with a root mean square of 4.20. On their own k-mesh, these sums have 0.40 states per eV and atom at the Fermi level.", "The resistivity times λ is 24.2 × 10⁻¹⁶ Ω m² in the ab plane and 8.16 along c, with a harmonic mean of 14.6.", "The remaining notes are on the crystal's structure and ground state.", "Another structure of this formula, one from OQMD in space group Pnnm, lies 7 meV per atom below the crystal."]}, "run_times": {"this_property": ["r²SCAN single point with band energies, 3 runs (6 atoms, 504 k-points): from 13 s (bands at 90 k-points) to 23 s (bands at 320 k-points) on 4 vCPUs (AMD EPYC), summing to 52 s.", "BoltzTraP2, band interpolation and Boltzmann transport, 2 runs (6 atoms, 6 bands): 5 s (216 irreducible k-points) and 7 s (90 irreducible k-points) on 4 vCPUs (AMD EPYC).", "Together these used 4.3 vCPU-minutes."]}}